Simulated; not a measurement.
{"material": "Co(0001) on CeO₂(110) (fluorite structure)", "family": "metal films on oxides and halides", "design": {"metal": "Co(0001)", "substrate": "CeO2(110)"}, "method": "The DFT code. r²SCAN+rVV10 with PAW at 450 eV, with spin where the film is Fe, Co, Ni or Cr. A film of four planes (six for Ga, Sb and Bi) is strained to share a cell with the ceramic's slab, usually of up to 140 atoms. PET-MAD picks the best of 16 placings, and DFT relaxes the ceramic's upper half and the film's two nearest planes, with the rest of the film rigid. Barriers use the bulk's HSE06 band edges. Each material's crystal, surface energy and band edges were calculated once beforehand, and aren't among a design's timed runs.", "check_against_measurements": {"summary": "The work of adhesion was compared with published wetting, mostly read at second hand (Harding 1970, Ogino 1973, Li 1992, Gladkikh 2015, and others). Nearly all is of liquid drops, whose works were divided by 0.78, the median ratio of the liquids' measured tensions to the calculated surface energies. On 46 pairs, changes were 0.73 J/m² off, against 0.84 for predicting none, but changes of substrate alone were no better than predicting none, and Fe, Co and Ni on silica came out about 1 J/m² too low. So the least change is supported only for a change of metal. A single contact angle, fitted to all pairs, does better, at 0.60. Pairs that reacted in the laboratory were left out, though some are allowed here, such as Ti on MgO. The angle was not scored, and the height and the barrier are unchecked. Three pairs that were found later, on Y₂O₃ and BaTiO₃, were missed by 0.4 to 0.6 J/m², and leave those figures nearly as they are. Only 16 of the listed crystals were compared, so the rest are unchecked, as are films of Sb, Bi and compounds.", "properties": {"work of adhesion": {"bar": "missed, with an error in a change of 0.73 J/m² where at most 0.45 was allowed, and 73% of signs right where 80% were needed", "least_change_taken_as_resolved": "0.8 J/m²"}}, "failed": {"a work of adhesion's change between two substrates": "an error in a change of 0.68 J/m², against a bar of 0.45 and 0.60 for predicting no change"}}, "no_result": "The electrons did not reach self-consistency.", "run_times": ["search of a film's placings with PET-MAD (124 atoms): 126 s on 16 vCPUs (AMD EPYC).", "a step, with no result: 10,812 s on 60 vCPUs (Intel Xeon).", "r²SCAN+rVV10 relaxation of a slab (64 atoms): 238 s on 16 vCPUs (Intel Xeon).", "r²SCAN+rVV10 relaxation of a slab (60 atoms): 295 s on 16 vCPUs (Intel Xeon)."]}